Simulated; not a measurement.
{"formula": "C2H2ClN3", "space_group": "Pca2_1", "property": "orbital make-up of the electronic states", "method": {"name": "r²SCAN+rVV10, with Löwdin's projections of the states", "program": "our DFT code", "known_error": "In our tests on 61 crystals, our DFT code and VASP agreed within 0.05 eV on a centre and 1 point on a share nine times in ten, but another choice of orbitals often changes a share by 10 to 60% of itself, and typically moves a centre by 0.1 eV, or by 0.3 for an early metal's d and 0.7 for a metal's p."}, "notes": ["Our DFT code projects the states on free atoms' orbitals, made orthogonal by Löwdin's method, and our own script averages over energy, so counts and shares are approximate.", "A shell's centre is the mean energy of the middle 80% of its filled states, over all its element's atoms, and its marks are the means around their 10% and 90% points. Its count includes its share of the bonds, so a formally empty shell has one too.", "Energies are from the valence-band top, and states are counted down to −12 eV. A shell may have gaps between its marks, so its centre is a mean and needn't be a level. Weight in a distant band can pull a mark far out, and the centre too.", "The shares of the highest filled and the lowest empty state are means over any states that are degenerate with them. Those within 0.3 eV can differ, since a flatter band nearby can outweigh that state.", "The rest of the states lies in shells that aren't named, such as most elements' outer s, or in no orbital, as between the atoms.", "The remaining notes are on the crystal's structure and ground state.", "In a crystal of molecules, the gap in r²SCAN+rVV10 was typically 35 to 45% narrower than by G₀W₀ in our tests."], "caution": "Some of these results are doubtful; see the notes after them.", "structure": {"cell": {"a": 10.637, "b": 3.585, "c": 9.777}, "sites": [["C", "4a", 0.1307, 0.2352, 0], ["C", "4a", 0.2113, 0.0101, 0.403], ["H", "4a", 0.1202, 0.8928, 0.379], ["H", "4a", 0.2093, 0.0784, 0.703], ["N", "4a", 0.0994, 0.2458, 0.8696], ["N", "4a", 0.2028, 0.0987, 0.8093], ["N", "4a", 0.2455, 0.0923, 0.0272], ["Cl", "4a", 0.0341, 0.395, 0.1257]], "relaxed_in": "r²SCAN+rVV10", "starting_structure": "a measured one from the Crystallography Open Database"}, "values": {"filled_shells": {"C 2p": {"electrons_per_atom": 2.3, "centre_eV": -4.92, "lower_mark_eV": -9.3, "upper_mark_eV": -0.4}, "H 1s": {"electrons_per_atom": 0.6, "centre_eV": -7.03, "lower_mark_eV": -10.4, "upper_mark_eV": -4.0}, "N 2p": {"electrons_per_atom": 3.5, "centre_eV": -4.05, "lower_mark_eV": -9.6, "upper_mark_eV": -0.7}, "Cl 3p": {"electrons_per_atom": 5.0, "centre_eV": -2.7, "lower_mark_eV": -6.1, "upper_mark_eV": -0.6}}, "shares_within_0.3_eV_of_the_valence_band_top_percent": {"N 2p": 39, "C 2p": 32, "Cl 3p": 28, "the rest": 1}, "shares_within_0.3_eV_of_the_conduction_band_bottom_percent": {"N 2p": 45, "C 2p": 43, "Cl 3p": 1, "the rest": 10}, "shares_of_the_highest_filled_state_percent": {"N 2p": 37, "Cl 3p": 34, "C 2p": 29, "the rest": 1}, "shares_of_the_lowest_empty_state_percent": {"N 2p": 44, "C 2p": 43, "the rest": 12}}, "ground_state": {"method": "r²SCAN+rVV10", "program": "our DFT code", "energy_above_hull_meV_per_atom": 265, "magnetic_order": "none"}, "notes_on_the_results": {"notes": ["What a shell has below the lowest energy that is counted, as in the 2s bands of N, O and F, is left out, so its count can be short. That limit may run through a band here, so the marks and centres of H 1s may depend on it.", "The remaining notes are on the crystal's structure and ground state.", "Its volume ends 7% smaller than in the measured structure from which it began. The calculation leaves out thermal and zero-point expansion."]}, "run_times": {"this_property": ["Our DFT code, r²SCAN+rVV10 single point with density of states (32 atoms, 63 k-points, 576-point k-mesh for the density of states): 71 s on 16 vCPUs (AMD EPYC)."]}}